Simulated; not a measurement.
{"formula": "Cs4KLiGa2F12", "space_group": "R-3m", "property": "large polarons", "method": {"name": "r²SCAN, by Fröhlich's model and Feynman's solution of it, from the band masses, the Born charges and the vibrations at Γ", "program": "dft", "known_error": "In our tests on six simple semiconductors and halides, the electrons' coupling lay within 20% of the value that follows from measurements in five (listed by Devreese, arXiv:cond-mat/0004497) and was half of it in CuCl (whose measured phonon we took from memory), and holes, edges of d or f bands and compounds of Pb, Bi or Po weren't tested."}, "notes": ["Masses are in electron masses, at the polar phonons' energy from each band edge, and α is the Fröhlich coupling. The model leaves out short-range forces, which can trap a carrier whatever its α.", "The remaining notes are on the crystal's structure and ground state.", "The gap of a halide in r²SCAN is typically 25 to 35% too narrow, by our tests."], "structure": {"cell": {"a": 6.311, "c": 30.552}, "sites": [["Cs", "6c", 0, 0, 0.1331], ["Cs", "6c", 0, 0, 0.2862], ["K", "3a", 0, 0, 0], ["Li", "3b", 0, 0, 0.5], ["Ga", "6c", 0, 0, 0.416], ["F", "18h", 0.1369, 0.8631, 0.4556], ["F", "18h", 0.143, 0.857, 0.6181]], "relaxed_in": "r²SCAN", "starting_structure": "a calculated one from the Materials Project"}, "values": {"electron_frohlich_coupling": 4.94, "electron_polaron_binding_meV": 162, "electron_polaron_mass_m_e": 1.9, "hole_frohlich_coupling": 34.8, "hole_polaron_binding_meV": null, "hole_polaron_mass_m_e": null, "mean_longitudinal_polar_phonon_meV": 30}, "ground_state": {"method": "r²SCAN", "program": "dft", "energy_above_hull_meV_per_atom": 0, "magnetic_order": "none"}, "notes_on_the_results": {"notes": ["ε∞ is 2.20 and ε₀ is 7.18, and 1/ε∞ − 1/ε₀, as a mean over directions, is 0.316. The longitudinal polar modes that screen most lie between 13 and 66 meV. One mean stands for them only roughly.", "Electrons, at Γ: the conductivity mass is 0.49, and α uses ⟨√m⟩² = 0.49. Summed over the polar modes, α is 4.94, and with a mean phonon of 30 meV the length √(ħ/2mω) is 16.0 Å. The polaron is bound by 162 meV, and its mass is 1.9.", "Holes, at Γ: the conductivity mass is 39, and α uses ⟨√m⟩² = 24. Summed over the polar modes, α is 34.77, and with a mean phonon of 30 meV the length √(ħ/2mω) is 2.3 Å. The polaron is bound by 3980 meV, and its mass is 1100000. The polaron's binding and mass count as no value, since so strongly coupled a carrier may well trap itself and hop, which a large polaron's model doesn't describe. Many carriers would lie further from the edge than the band was followed, so the conductivity mass and the polaron's mass are rough.", "Each band within 0.12 eV of an edge is calculated out to 0.4 Å⁻¹ from it, and interpolated smoothly between the calculated directions. The conductivity mass is from the carriers' mean squared speed in those bands, by Boltzmann's weights. Their kT is set to two fifths of the phonons' energy, so that a parabolic band's current would be carried at that energy.", "For the coupling and the range of masses, a band is taken as a parabola in each direction, which understates α and the polaron's mass where it flattens further out. Where it doesn't reach the phonons' energy, the parabola is fitted where it comes nearest to that, and is rough. In the coupling, a split-off band counts by its Boltzmann factor at 300 K, or is left out if it's over 0.04 eV away and flat in some direction. A polaron's mass is the conductivity mass times the factor that Feynman's whole solution gives for the ellipsoid that best fits its band."]}, "run_times": {"this_property": ["r²SCAN DFPT Γ-point phonons, permittivity and Born charges with their ground state (20 atoms, 32 k-points, further k-points of its own for the field's response): 35 s on 16 vCPUs (AMD EPYC).", "r²SCAN single point with band energies (20 atoms, 32 k-points, bands at 56 k-points): 13 s on 16 vCPUs (AMD EPYC).", "Together these used 13 vCPU-minutes."]}}